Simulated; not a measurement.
{"formula": "MnSiF6", "space_group": "P2_1/c", "property": "band gap and magnetic moments under pressure", "method": {"name": "r²SCAN+U (U = 1.7 eV on Mn), from cells of slightly less and more volume with the shape and atoms relaxed, at 0 K", "program": "dft", "known_error": "In our tests of r²SCAN on nine mostly stiff crystals without moments, the gap's dE/d ln V was on average 1.0 eV from the measured one and its dE/dP 7 meV per GPa, though a soft crystal's error per GPa can be many times that, and those tests say nothing of a magnet's slopes."}, "notes": ["The remaining notes are on the crystal's structure and ground state.", "In our tests on five chlorides and bromides, the gap in r²SCAN with a U was up to 1.5 eV too narrow. We have tested no fluoride, whose gap may be several eV too narrow.", "r²SCAN+U can choose the wrong magnetic order, or give one to a crystal that really has none."], "caution": "Some of these results are doubtful; see the notes after them.", "structure": {"cell": {"a": 5.069, "b": 5.28, "c": 8.896, "beta": 124.5}, "sites": [["Mn", "2a", 0, 0, 0], ["Si", "2d", 0.5, 0, 0.5], ["F", "4e", 0.1777, 0.172, 0.4492], ["F", "4e", 0.2851, 0.7306, 0.4506], ["F", "4e", 0.3819, 0.0206, 0.2802]], "relaxed_in": "r²SCAN+U (U = 1.7 eV on Mn)", "starting_structure": "a calculated one from the Alexandria database"}, "values": {"gap_slope_with_pressure_meV_per_GPa": 21.2, "gap_slope_with_log_volume_eV": -0.57, "least_direct_gap_slope_with_log_volume_eV": -0.57, "log_moment_slope_with_log_volume": 0.0, "hydrostatic_bulk_modulus_GPa": 26.8}, "ground_state": {"method": "r²SCAN+U", "program": "dft", "energy_above_hull_meV_per_atom": 0, "band_gap_eV": 5.66, "magnetic_order": "antiferromagnetic", "kind_of_order_is_decided_in_this_method": false}, "notes_on_the_results": {"notes": ["With 2% less and more volume (steps of 0.02 in ln V), and the shape and atoms relaxed, in the same magnetic order, the pressure changes by +0.59 and −0.48 GPa, which is a bulk modulus of 26.8 GPa. Each 1% of volume changes a by 0.52%, b by 0.17% and c by 0.42%, and the angles too.", "The r²SCAN+U gap changes by +11 meV when squeezed and by −12 meV when stretched, so dE/d ln V is −0.57 eV and dE/dP is 21.2 meV per GPa.", "The gap stays direct, so the least direct gap has nearly the same slope.", "The integral of the spin density's size, which is 0.62 μB per atom, changes by 0.00% when squeezed and by −0.01% when stretched, so d ln m/d ln V is 0.00.", "A slope of under 1 eV in the volume is within the method's error, so even its sign is unsure.", "The remaining notes are on the crystal's structure and ground state.", "The magnetic order is undecided, since the lowest states are too close to rank with confidence.", "The gap depends on the order: in r²SCAN+U and on the same k-points, another state, with a net moment of 5.0 μB per formula unit, has a gap that is 0.33 eV narrower."]}, "run_times": {"this_property": ["r²SCAN+U relaxation in a fixed cell, 9 runs (16 atoms, 200 k-points, spin-polarised): from 20 s (1 step) to 50 s (4 steps) on 16 vCPUs (AMD EPYC), summing to 5.7 min.", "r²SCAN+U single point with band energies, 3 runs (16 atoms, 200 k-points, bands at 78 k-points, spin-polarised): 20 to 27 s each on 16 vCPUs (AMD EPYC), summing to 72 s.", "Together these used 1.8 vCPU-hours."]}}